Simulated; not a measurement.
{"formula": "Zr4Cr2Ge5", "space_group": "Ibam", "property": "Bader charges", "method": {"name": "r²SCAN, with Bader's analysis of the density", "program": "our DFT code", "known_error": "In our tests on over 100 crystals, our DFT code's and VASP's mean charges of an element differed by 0.01 e in the median, and by about 0.3 e at most, in perchlorates, where our DFT code's match a calculation with all the electrons."}, "notes": ["Sites are numbered by element in the order of the structure's list, and are given only where an element's atoms differ by 0.05 e or more.", "A Bader charge is not an oxidation state: in a salt it's usually smaller, and in an alloy it also counts how the atoms share the space.", "Our own script averages the atoms' charges, and gives any maximum of the density on a bond between two like atoms of a non-metal or metalloid to those atoms.", "Electrons between the atoms, as in an electride, count as an atom's unless the density has a maximum there.", "The remaining notes are on the crystal's structure and ground state.", "r²SCAN puts the magnetic metals Cr, Fe and Co too low in energy beside many of their compounds, so one that has been made can seem unstable, most of all where that element is among its competing phases.", "r²SCAN can give a metal moments that are too large, or that the real one lacks, and can choose the wrong order."], "values": {"mean_charges_e": {"Zr": 1.36, "Cr": 0.57, "Ge": -1.31}, "charges_of_unlike_sites_e": {"Ge1": -1.4, "Ge2": -1.3, "Ge3": -1.29}, "mean_basin_volumes_Å3": {"Zr": 15.1, "Cr": 12.5, "Ge": 21.8}}, "structure": {"cell": {"a": 8.265, "b": 17.434, "c": 5.394}, "sites": [["Zr", "8j", 0.1039, 0.1442, 0], ["Zr", "8j", 0.2232, 0.4414, 0], ["Cr", "8g", 0, 0.3007, 0.25], ["Ge", "4a", 0, 0, 0.25], ["Ge", "8j", 0.1008, 0.5836, 0], ["Ge", "8j", 0.2038, 0.7875, 0]], "relaxed_in": "r²SCAN", "starting_structure": "a guess, made by putting other elements into another crystal's structure, and relaxing or resizing it with learned potentials"}, "ground_state": {"method": "r²SCAN", "program": "our DFT code", "energy_above_hull_meV_per_atom": 41, "magnetic_order": "antiferromagnetic"}, "run_times": {"this_property": ["Our DFT code, r²SCAN single point with Bader charges (44 atoms, 144 k-points, spin-polarised): 6.9 min on 16 vCPUs (Intel Xeon)."]}}